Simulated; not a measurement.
{"formula": "Tl2U2O7", "space_group": "C2/m", "property": "band gap", "method": {"name": "HSE06, without phonons or spin–orbit coupling, but for the values that name the coupling", "program": "dft", "known_error": "In our three tests on gaps that end in an empty f level, HSE06 without spin–orbit coupling lay 0 to 1.1 eV above the measured optical gap."}, "notes": ["The change that spin–orbit coupling makes to the gap is from HSE06 made self-consistent with it.", "Coordinates of k are in the reciprocal axes of the conventional cell."], "values": {"band_gap_eV": 3.14, "gap_type": "direct", "valence_top_at": "Γ", "conduction_bottom_at": "Γ", "least_direct_gap_eV": 3.14, "band_gap_with_spin_orbit_eV": 2.72, "least_direct_gap_with_spin_orbit_eV": 2.72}, "structure": {"cell": {"a": 14.393, "b": 4.325, "c": 6.926, "beta": 111.75}, "sites": [["Tl", "4i", 0.3861, 0, 0.545], ["U", "4i", 0.1478, 0, 0.9969], ["O", "2a", 0, 0, 0], ["O", "4i", 0.0984, 0, 0.7092], ["O", "4i", 0.1995, 0, 0.2892], ["O", "4i", 0.3086, 0, 0.0047]], "relaxed_in": "r²SCAN", "starting_structure": "a calculated one, made by putting other elements into a structure from the Materials Project or the Crystallography Open Database and relaxing it with the learned potential PET-OMat"}, "ground_state": {"method": "r²SCAN", "program": "dft", "energy_above_hull_meV_per_atom": 33, "band_gap_eV": 1.73, "band_gap_with_spin_orbit_eV": 1.27, "magnetic_order": "none"}, "notes_on_the_results": {"notes": ["The conduction bands are as low at the zone-boundary point k = (0, 0, 0.5), to within 0.01 eV.", "The remaining notes are on the crystal's structure and ground state.", "The crystal lies 33 meV per atom above another structure of this formula, one built by analogy with a form of Ba₂U₂O₇, in space group Imma."]}, "run_times": {"this_property": ["HSE06 single point with band energies, 2 runs (11 atoms): 23 s (16 k-points, bands at 1 k-point) and 96 s (48 k-points, bands at 4 k-points) on 16 vCPUs (Intel Xeon).", "HSE06+SOC single point with band energies (11 atoms, 16 k-points, bands at 1 k-point): 2.8 min on 16 vCPUs (Intel Xeon).", "Together these used 76 vCPU-minutes."]}}